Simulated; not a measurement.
{"formula": "Na(H2)(SH)", "space_group": "Pmc2_1", "property": "refractive index and optical absorption", "method": {"name": "r²SCAN+rVV10 by independent particles, moved to HSE06's gap, without excitons, local fields, phonons or spin–orbit coupling", "program": "dft", "known_error": "In our tests on 54 crystals with direct gaps over 1.2 eV, it missed the refractive index measured below the gap by 3% on average, while Abbe numbers were about a quarter too high, and absorption near the edge was often only half the measured."}, "notes": ["Local fields would lower the index and the absorption most for light polarised perpendicular to its layers. In our tests on four layered semiconductors, that index less the one within the layers was 0.2 to 0.6 too high, so a large birefringence may be half the real one, and a small one many times too small or of the wrong sign.", "The remaining notes are on the crystal's structure and ground state.", "The gap in r²SCAN+rVV10 is typically 20 to 30% too narrow, by our tests."], "values": {"refractive_index_at_long_wavelengths": 1.53, "electronic_permittivity": 2.34, "refractive_index_at_589_nm": 1.56, "refractive_index_at_589_nm_by_polarisation": {"along a": 1.53, "along b": 1.59, "along c": 1.56}, "birefringence_at_long_wavelengths": 0.056, "birefringence_at_589_nm": 0.056, "abbe_number": 25, "onset_of_direct_absorption_at_1_per_μm_eV": 4.53, "onset_above_band_gap_eV": 0.1, "onset_of_direct_absorption_at_10_per_μm_eV": 5.13, "direct_absorption_at_589_nm_per_μm": 0, "efficiency_of_an_ideal_solar_cell_0.5_μm_thick_by_direct_absorption_percent": 0.0}, "structure": {"cell": {"a": 4.022, "b": 11.619, "c": 4.015}, "sites": [["Na", "2a", 0, 0.1637, 0], ["H", "2b", 0.5, 0.0422, 0.4149], ["H", "2b", 0.5, 0.3679, 0.0762], ["H", "2b", 0.5, 0.4143, 0.9477], ["S", "2b", 0.5, 0.1543, 0.5016]], "relaxed_in": "r²SCAN+rVV10", "starting_structure": "a calculated one from the Alexandria database"}, "ground_state": {"method": "r²SCAN+rVV10", "program": "dft", "energy_above_hull_meV_per_atom": 49, "magnetic_order": "none"}, "notes_on_the_results": {"notes": ["Every transition is moved up by 0.61 eV, which makes the least direct gap 4.49 eV, as in HSE06. The band gap in HSE06 is 4.43 eV, and without phonons nothing is absorbed between the two.", "The transition across r²SCAN+rVV10's least direct gap, at Γ, is forbidden or nearly so: its Kane energy 2|p|²/m is under 0.01 eV. The first transition at that point whose mean Kane energy is 1 eV or more lies 0.05 eV higher.", "Some polarisation reaches 1 per μm at 4.52 eV, and at 4.80 eV all of them do, a spread of 0.28 eV. By axis, it is first reached at 4.68 eV along a, 4.80 eV along b and 4.52 eV along c.", "Up to 11 eV, the mean ε₂, smoothed by 0.1 eV, has peaks of 0.78 at 5.3 eV, 3.4 at 6.9 eV, 2.3 at 8.7 eV and 2.8 at 10.2 eV.", "The onsets share the error of HSE06's gap. In our tests on crystals other than halides to which it gave 4 to 6 eV, HSE06 missed 14 measured band gaps by 0.4 eV on average, nearly always too narrow, and 28 edges of absorption by as much, either way."]}, "run_times": {"this_property": ["HSE06 single point with band energies (10 atoms, 36 k-points, bands at 4 k-points): 6 s on 16 vCPUs (Intel Xeon).", "r²SCAN+rVV10 single point with independent-particle optics (10 atoms, 100 k-points, 50-point k-mesh for the optics, 56 bands, k·p interpolation between the k-points): 47 s on 4 vCPUs (Intel Xeon).", "r²SCAN+rVV10 single point with independent-particle optics (10 atoms, 100 k-points, 1 k-point for the optics, 21 empty bands): 19 s on 4 vCPUs (Intel Xeon).", "Together these used 6.0 vCPU-minutes."]}}